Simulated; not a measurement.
{"formula": "YAgGe2S6", "space_group": "C2/c", "property": "refractive index and optical absorption", "method": {"name": "r²SCAN by independent particles, moved to HSE06's gap, without excitons, local fields, phonons or spin–orbit coupling", "program": "dft", "known_error": "In our tests on 54 crystals with direct gaps over 1.2 eV, it missed the refractive index measured below the gap by 3% on average, while Abbe numbers were about a quarter too high, and absorption near the edge was often only half the measured."}, "notes": ["The onsets share the error of HSE06's gap. In our tests on 80 compounds of Cu or Ag, HSE06 missed the measured gap by 0.35 eV on average, and was usually too narrow.", "Coordinates of k are in the reciprocal axes of the conventional cell.", "The remaining notes are on the crystal's structure and ground state.", "r²SCAN puts Cu's and Ag's filled d levels too high, so such a compound's gap is typically 0.6 to 1.1 eV too narrow, and can close."], "values": {"refractive_index_at_long_wavelengths": 2.48, "electronic_permittivity": 6.16, "refractive_index_at_589_nm": 2.67, "refractive_index_at_589_nm_by_polarisation": {"at 49° from a": 2.64, "along b": 2.65, "at 32° from c": 2.73}, "birefringence_at_long_wavelengths": 0.072, "birefringence_at_589_nm": 0.086, "abbe_number": null, "onset_of_direct_absorption_at_1_per_μm_eV": 2.67, "onset_above_band_gap_eV": 0.17, "onset_of_direct_absorption_at_10_per_μm_eV": 2.98, "direct_absorption_at_589_nm_per_μm": 0, "efficiency_of_an_ideal_solar_cell_0.5_μm_thick_by_direct_absorption_percent": 8.6}, "structure": {"cell": {"a": 12.681, "b": 11.615, "c": 6.563, "beta": 107.02}, "sites": [["Ag", "4e", 0, 0.2192, 0.25], ["Y", "4e", 0, 0.6219, 0.25], ["Ge", "8f", 0.2006, 0.0761, 0.7581], ["S", "8f", 0.1169, 0.4282, 0.1575], ["S", "8f", 0.1308, 0.07, 0.0356], ["S", "8f", 0.1374, 0.2418, 0.6096]], "relaxed_in": "r²SCAN", "starting_structure": "a calculated one from the Alexandria database"}, "ground_state": {"method": "r²SCAN", "program": "dft", "energy_above_hull_meV_per_atom": 56, "magnetic_order": "none"}, "notes_on_the_results": {"notes": ["Every transition is moved up by 0.71 eV, which makes the least direct gap 2.60 eV, as in HSE06. The band gap in HSE06 is 2.50 eV, and without phonons nothing is absorbed between the two.", "The transition across r²SCAN's least direct gap, at the zone-boundary point k = (1, 0, 0), is weak: its Kane energy 2|p|²/m is 0.04 eV, as a mean over polarisations. That is summed over the 2 transitions within about 0.03 eV of the lowest. The first transition at that point whose mean Kane energy is 1 eV or more lies 0.82 eV higher.", "Some polarisation reaches 1 per μm at 2.65 eV, and at 2.78 eV all of them do, a spread of 0.13 eV. The first polarisation lies along b and the last nearly perpendicular to the ab plane, 90° apart.", "Up to 10 eV, the mean ε₂, smoothed by 0.1 eV, has a peak of 8.0 at 6.8 eV.", "The mean index rises by 0.2203 from 656 to 486 nm, for an Abbe number of 7.6, which doesn't count, since the crystal absorbs at or near those wavelengths.", "Sunlight (AM1.5G) offers 6.2 mA/cm² above the band gap of 2.50 eV, of which a film 500 nm thick on a mirror, with no reflection at its front, absorbs 4.3 by direct transitions. With only the radiative loss of a perfect absorber with that gap, a film's efficiency would be 8.6%."]}, "run_times": {"this_property": ["HSE06 single point with band energies (20 atoms, 24 k-points, bands at 5 k-points): 31 s on 16 vCPUs (AMD EPYC).", "r²SCAN single point with independent-particle optics (20 atoms, 40 k-points, 20-point k-mesh for the optics, 190 bands, k·p interpolation between the k-points): 98 s on 4 vCPUs (AMD EPYC).", "r²SCAN single point with independent-particle optics (20 atoms, 40 k-points, 1 k-point for the optics, 44 empty bands): 28 s on 4 vCPUs (AMD EPYC).", "Together these used 17 vCPU-minutes."]}}